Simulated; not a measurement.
{"capacitor": "A film of wurtzite Al₀.₆₇Sc₀.₃₃N (0001), 8 cation planes thick, at the polar bulk's lattice, between W(110) electrodes, with 1/3 N added for each outermost cation at the top face", "model": "It's a periodic stack at 0 K, which starts as one domain with abrupt, coherent interfaces, though the search may move their outermost anions. One slab of the electrode joins the film's top to the next image's bottom, which shorts the capacitor. The cell's area is 82.9 Å², each plane has 9 of the film's cations, and the electrodes are strained onto it. The alloy is one ordered arrangement, with the same composition in every layer, and its rarer cations in zigzag chains of neighbours across the film, so its gap can differ from a random alloy's. Unless a change is named, the film starts stoichiometric, in whole bilayers. Polarisation is counted from the flat, layered form's, so it points to the metal-polar face.", "method": "Plane-wave PAW DFT in VASP 6.6.1 at 520 eV, with 3 irreducible k-points, Gaussian smearing of 0.15 eV and no spin. For each face the learned potential PET-MAD proposed structures, from a basin-hopping search of the registry and the outermost atoms' places, at one orientation of the electrode. Where it found several low ones, they were ranked by three DFT steps each, in a film of 6 cation planes whose middle was held as in the bulk. The whole stack's atoms and its third cell vector were then relaxed in r²SCAN+rVV10, with PET-MAD proposing the steps. Every other method is a single point on that structure. A barrier is the distance from the Fermi level to the film's band edge, extrapolated to its outermost cations along the straight line of the electrostatic potential at its middle's atoms, whose slope is the field. In a polar (001) fluorite that line is fitted with a tail from each face, which falls to 31% a plane, so its field is the one that the middle would have without the faces' distortions. r²SCAN+rVV10's edges are those of a crystal that repeats the film's middle, on a Γ-centred mesh and without spin–orbit coupling. Each other method's edges are those, moved by its difference from r²SCAN+rVV10 in the bulk. r²SCAN+rVV10, PBEsol, LDA and RPBE, whose gaps are too small, are each self-consistent in the whole stack, as is TASK, whose gap is wider. The values with HSE06's edges keep r²SCAN+rVV10's potential and Fermi level in the stack. The polarisation is the Berry phase of the crystal that repeats the middle, and the displacement field adds the electrons' response to the film's field, by PBEsol's optical permittivity. A layer's offset is null where it lacks a fifth or more of the bulk's anions. A contact is a pair within 1.2 times the sum of its covalent radii, and isn't a bond where anions lie between two metals.", "known_errors": "These ideal interfaces miss our marks against measured ones, which are rough, oxidised and full of defects. Our 52 barriers with HSE06's edges are a mean of 0.6 eV (28%) off, counting three that we couldn't calculate as wholly wrong, and their changes between electrodes 0.47 eV (94%), with 71% of signs right. In GaN the Fermi level always came out too near the valence band, by up to 1.2 eV. In our own tests, HSE06 in the whole stack differed from its edges alone by a mean of 0.15 eV, and by up to 0.7 (25%). An electrode twice as thick moved two stacks' barriers by up to 0.07 eV (3%), and Quantum ESPRESSO matched VASP's PBEsol barriers to a mean of 0.01 eV (under 1%). The barriers' changes on switching also miss our mark. Eight are a mean of 0.7 eV (130%) from measured ones, which is worse than guessing no change. SrRuO₃'s screening length on BaTiO₃ is 2.1 and 3.4 times two measured ones. An electrode twice as thick moved two stacks' changes by 0.05 eV (14 and 10%). The four built-in voltages that we checked against measurements were a mean of 1.3 V (about 190%) off, and two had the wrong sign. These energies have no measured values to be checked against. Faces of nearly the same energy can have very different barriers, and the search can miss a lower one. Between HfO₂, Hf₀.₅Zr₀.₅O₂ and ZrO₂ on one electrode, beyond the usual shift between those films, 30% of the barriers differed by over 0.25 eV (14% of their mean), and the worst by 2.5 eV, which can reverse the change on switching. So such a difference may come from the face that was found, and not from the film or electrode.", "numerical_checks": {"polarised_upwards": "The relaxation took 7 DFT points, and left a largest force of 0.034 eV/Å. A single point with spin ended with no moment over 0.05 µB. A finer k-mesh moves PBEsol's barriers by up to 0.002 eV (0.1% of its gap), and the voltage across the film from 0.591 to 0.589 V (by 0%).", "polarised_downwards": "The relaxation took 13 DFT points, and left a largest force of 0.035 eV/Å. A single point with spin ended with no moment over 0.05 µB. A finer k-mesh moves PBEsol's barriers by up to 0.015 eV (0.5% of its gap), and the voltage across the film from -0.242 to -0.246 V (by 2%)."}, "the_film's_bulk": {"lattice": "stress-free", "atoms_in_its_cell": 12, "that_cell's_r²SCAN+rVV10_edges_A": [5.636, 5.657, 4.96], "angles_deg": [90.0, 90.0, 119.9], "gaps_eV": {"r²SCAN+rVV10": 3.28, "PBEsol": 2.8, "LDA": 2.75, "RPBE": 2.94, "TASK": 3.93, "HSE06": 4.2}, "the_polar_phase's_r²SCAN+rVV10_polarisation_across_the_film_uC_per_cm2": 106.3, "its_PBEsol_optical_permittivity": 5.7}, "the_electrodes": {"crystal": "bcc W", "face": "W(110)", "r²SCAN+rVV10_bulk_a_b_c_A": [3.153, 3.153, 3.153], "principal_strains_to_fit_the_film_percent": [3.2, -4.7], "atomic_planes": 5, "atoms_in_its_first_plane": {"W": 12}}, "on_switching": {"about": "Each polarity has its own lowest interfaces, so these include any change in their bonding or registry, which a real electrode may not follow. The effective screening length is ε₀ times the barrier's change over the displacement field's, and is negative where that bonding outweighs the imperfect screening.", "the_bottom_electrode": {"electron_barrier_with_the_polarisation_pointing_away_less_towards_it_eV": {"r²SCAN+rVV10": -0.53, "PBEsol": -0.48, "LDA": -0.46, "RPBE": -0.5, "TASK": -0.57, "the_methods_agree_in_sign": "yes", "PBEsol_on_a_finer_k-mesh": -0.47}, "r²SCAN+rVV10_effective_screening_length_A": -0.021}, "the_top_electrode": {"electron_barrier_with_the_polarisation_pointing_away_less_towards_it_eV": {"r²SCAN+rVV10": -0.37, "PBEsol": -0.35, "LDA": -0.33, "RPBE": -0.36, "TASK": -0.34, "the_methods_agree_in_sign": "yes", "PBEsol_on_a_finer_k-mesh": -0.36}, "r²SCAN+rVV10_effective_screening_length_A": -0.015}, "built-in_voltage_as_the_top's_electron_barrier_less_the_bottom's_interpolated_to_no_displacement_field_V": {"r²SCAN+rVV10": 0.19, "PBEsol": 0.17, "LDA": 0.17, "RPBE": 0.17, "TASK": 0.22, "the_methods_agree_in_sign": "yes"}, "mean_of_the_two_electron_barriers_upwards_less_downwards_eV": {"r²SCAN+rVV10": -0.08, "PBEsol": -0.07, "LDA": -0.07, "RPBE": -0.07, "TASK": -0.12, "the_methods_agree_in_sign": "yes"}, "energy_polarised_upwards_less_downwards_J_per_m2": {"r²SCAN+rVV10": -0.79, "PBEsol": -0.72, "LDA": -0.69, "RPBE": -0.84, "the_methods_agree_in_sign": "yes", "PBEsol_on_a_finer_k-mesh": -0.73}, "r²SCAN+rVV10_voltage_on_the_top_electrode_that_would_make_both_equally_stable_to_first_order_V": 0.36}, "what_the_change_does": {"about": "These are against the same capacitor with no change. The changed face was searched afresh, so they include any change in its reconstruction or registry, which can outweigh a small change's own effect. The N comes from N₂ at 0 K, with no zero-point energy or correction of the molecule's binding.", "without_the_change": "It stays polar, with 103% of the bulk's polarisation across its middle.", "polarised_upwards": {"outcome": "It stays polar, with 103% of the bulk's polarisation across its middle.", "shift_of_the_top's_electron_barrier_eV": {"r²SCAN+rVV10": 0.11, "PBEsol": 0.09, "LDA": 0.09, "RPBE": 0.09, "TASK": 0.11, "the_methods_agree_in_sign": "yes"}, "energy_of_the_change_eV_for_each_atom_added": {"r²SCAN+rVV10": -2.3, "PBEsol": -2.11, "LDA": -2.49, "RPBE": -1.57, "the_methods_agree_in_sign": "yes", "PBEsol_on_a_finer_k-mesh": -2.13}}, "polarised_downwards": {"outcome": "It stays polar, with 101% of the bulk's polarisation across its middle.", "shift_of_the_top's_electron_barrier_eV": {"r²SCAN+rVV10": 0.26, "PBEsol": 0.21, "LDA": 0.21, "RPBE": 0.23, "TASK": 0.32, "the_methods_agree_in_sign": "yes"}, "energy_of_the_change_eV_for_each_atom_added": {"r²SCAN+rVV10": -0.93, "PBEsol": -0.88, "LDA": -1.3, "RPBE": -0.11, "the_methods_agree_in_sign": "yes", "PBEsol_on_a_finer_k-mesh": -0.87}}}, "polarised_upwards": {"outcome": "It stays polar, with 103% of the bulk's polarisation across its middle.", "between_the_outermost_cation_planes_A": 17.44, "barriers_at_the_bottom_and_top_eV": {"HSE06's edges on r²SCAN+rVV10's line-up": {"for_electrons": [1.3, 1.95], "for_holes": [2.96, 2.31]}, "r²SCAN+rVV10": {"for_electrons": [0.96, 1.61], "for_holes": [2.38, 1.74]}, "PBEsol": {"for_electrons": [0.73, 1.32], "for_holes": [2.13, 1.54]}, "LDA": {"for_electrons": [0.7, 1.27], "for_holes": [2.11, 1.54]}, "RPBE": {"for_electrons": [0.82, 1.43], "for_holes": [2.18, 1.57]}, "TASK": {"for_electrons": [1.29, 1.98], "for_holes": [2.69, 2.01]}, "PBEsol_on_a_finer_k-mesh": {"for_electrons": [0.73, 1.32], "for_holes": [2.13, 1.54]}}, "upward_field_in_the_film_MV_per_cm": {"r²SCAN+rVV10": 3.7, "PBEsol": 3.4, "LDA": 3.3, "RPBE": 3.5, "TASK": 3.9}, "r²SCAN+rVV10_in_the_middle": {"upward_polarisation_of_its_structure_at_no_field_uC_per_cm2": 109.5, "upward_displacement_field_uC_per_cm2": 111.4, "strain_across_the_film_percent": 0.4}, "r²SCAN+rVV10_cation_planes_from_the_bottom": {"height_A": [0.0, 2.49, 4.98, 7.47, 9.96, 12.45, 14.92, 17.44], "cations'_offset_above_their_layer's_anions_A": [0.55, 0.52, 0.52, 0.52, 0.53, 0.52, 0.51, 0.56], "that_offset_in_the_bulk_A": [0.5, 0.5, 0.5, 0.5, 0.5, 0.5, 0.5, 0.5], "states_at_the_Fermi_level_per_eV_and_cation": [0.047, 0.0046, 0.00058, 8e-05, 9.1e-05, 0.00053, 0.0038, 0.035], "cations'_mean_Bader_charge_e": [2.18, 2.22, 2.22, 2.22, 2.22, 2.22, 2.22, 2.14]}, "r²SCAN+rVV10_interfaces": {"bottom": {"outermost_cations_to_the_electrode's_first_plane_A": 2.57, "that_plane's_buckling_A": 0.25, "outermost_non-metals'_heights_beyond_those_cations_A": {"N": [0.13, 0.26, 0.42, 0.47, 0.62, 0.67, 0.7, 0.73, 0.91]}, "contacts_from_the_film_to_the_electrode": [{"pair": "N–W", "per_nm2": 18.1, "shortest_and_mean_A": [2.05, 2.31]}, {"pair": "Al–W", "per_nm2": 18.1, "shortest_and_mean_A": [2.68, 3.05]}, {"pair": "Sc–W", "per_nm2": 15.7, "shortest_and_mean_A": [2.7, 3.31]}], "Bader_charge_of_the_electrode's_nearer_half_e_per_nm2": 3.35, "outermost_non-metals'_mean_Bader_charges_e": {"N": -2.01}, "search": "PET-MAD relaxed 192 structures, and DFT tried 4. In J/m² over the chosen one they had 0.00, 0.02, 0.15, 0.16 in r²SCAN+rVV10, roughly, and 0.00, 0.16, 0.21, 0.25 on PET-MAD."}, "top": {"outermost_cations_to_the_electrode's_first_plane_A": 2.91, "that_plane's_buckling_A": 0.27, "outermost_non-metals'_heights_beyond_those_cations_A": {"N": [-0.67, -0.6, -0.6, -0.59, -0.56, -0.54, -0.53, -0.52, -0.41, 1.67, 1.73, 1.74]}, "contacts_from_the_film_to_the_electrode": [{"pair": "N–W", "per_nm2": 10.9, "shortest_and_mean_A": [2.0, 2.07]}, {"pair": "Sc–W", "per_nm2": 13.3, "shortest_and_mean_A": [2.95, 3.53]}, {"pair": "Al–W", "per_nm2": 10.9, "shortest_and_mean_A": [2.96, 3.16]}], "Bader_charge_of_the_electrode's_nearer_half_e_per_nm2": 1.28, "outermost_non-metals'_mean_Bader_charges_e": {"N": -2.05}, "search": "PET-MAD relaxed 192 structures, and DFT tried 4. In J/m² over the chosen one they had 0.00, 0.06, 0.06, 0.08 in r²SCAN+rVV10, roughly, and 0.00, 0.01, 0.02, 0.02 on PET-MAD."}}, "r²SCAN+rVV10_structure": {"formula": "Sc24N75Al48W60", "cell_A": [[5.636, 0.0, 0.0], [-2.818, 14.715, 0.0], [-0.165, -5.433, 31.872]], "only_these_atoms_are_printed": "those from 0.7 Å inside the outermost cations' planes to 3.7 Å outside", "atoms_x_y_z_A": "W 5.02 0.53 -2.72; W 0.67 10.18 -2.69; W 2.35 7.74 -2.68; W -1.33 12.58 -2.64; W 1.41 5.38 -2.59; W 0.50 2.84 -2.57; W 4.33 5.24 -2.53; W 3.34 10.23 -2.52; W 1.46 12.77 -2.51; W 3.18 2.82 -2.48; W 2.21 0.26 -2.47; W -0.58 7.81 -2.47; N 4.66 1.90 -0.91; N 1.79 3.15 -0.73; N 1.80 6.68 -0.70; N -1.25 11.64 -0.67; N 1.99 9.77 -0.62; N 1.64 12.83 -0.47; N -0.96 8.02 -0.42; N 2.05 0.07 -0.26; Sc 2.75 14.62 -0.15; N -0.82 4.94 -0.13; Sc -0.12 9.87 -0.04; Al 2.86 1.71 -0.01; Sc 2.77 4.93 -0.01; Al -0.12 13.04 0.01; Al 2.84 8.13 0.02; Al 0.03 3.28 0.03; Al 2.68 11.43 0.05; Al 0.05 6.57 0.09; N 2.69 4.86 16.78; N -0.01 3.12 16.85; N 2.92 8.07 16.85; N 0.02 12.94 16.86; N 5.46 0.00 16.89; N 2.89 11.55 16.90; N 2.82 1.75 16.91; N 0.11 6.65 16.92; N -0.14 9.80 17.04; Al 1.84 13.06 17.31; Al 1.98 6.51 17.32; Al 1.80 3.30 17.33; Sc 4.67 4.89 17.45; Al 4.64 1.61 17.47; Sc -0.97 14.69 17.49; Al -0.95 11.45 17.53; Al -0.94 8.14 17.54; Sc 1.91 9.78 17.56; N 2.67 6.41 19.12; N 1.69 13.05 19.17; N 1.52 3.74 19.18; W -0.61 9.66 20.21; W 3.15 12.11 20.28; W 3.11 4.79 20.33; W 1.24 7.22 20.33; W 4.12 7.26 20.33; W 4.95 2.28 20.34; W 0.23 12.11 20.34; W 1.24 14.59 20.37; W 2.24 2.27 20.38; W 0.23 4.74 20.41; W -1.51 14.62 20.48; W 2.20 9.67 20.49"}}, "polarised_downwards": {"outcome": "It stays polar, with 101% of the bulk's polarisation across its middle.", "between_the_outermost_cation_planes_A": 17.41, "barriers_at_the_bottom_and_top_eV": {"HSE06's edges on r²SCAN+rVV10's line-up": {"for_electrons": [1.83, 1.58], "for_holes": [2.41, 2.65]}, "r²SCAN+rVV10": {"for_electrons": [1.49, 1.24], "for_holes": [1.83, 2.08]}, "PBEsol": {"for_electrons": [1.21, 0.97], "for_holes": [1.62, 1.86]}, "LDA": {"for_electrons": [1.16, 0.94], "for_holes": [1.62, 1.85]}, "RPBE": {"for_electrons": [1.32, 1.08], "for_holes": [1.65, 1.9]}, "TASK": {"for_electrons": [1.87, 1.64], "for_holes": [2.1, 2.32]}, "PBEsol_on_a_finer_k-mesh": {"for_electrons": [1.2, 0.96], "for_holes": [1.63, 1.88]}}, "upward_field_in_the_film_MV_per_cm": {"r²SCAN+rVV10": -1.4, "PBEsol": -1.4, "LDA": -1.3, "RPBE": -1.4, "TASK": -1.3}, "r²SCAN+rVV10_in_the_middle": {"upward_polarisation_of_its_structure_at_no_field_uC_per_cm2": -107.7, "upward_displacement_field_uC_per_cm2": -108.4, "strain_across_the_film_percent": 0.1}, "r²SCAN+rVV10_cation_planes_from_the_bottom": {"height_A": [0.0, 2.51, 4.99, 7.48, 9.96, 12.44, 14.93, 17.41], "cations'_offset_above_their_layer's_anions_A": [-0.54, -0.51, -0.51, -0.51, -0.51, -0.51, -0.51, -0.51], "that_offset_in_the_bulk_A": [-0.5, -0.5, -0.5, -0.5, -0.5, -0.5, -0.5, -0.5], "states_at_the_Fermi_level_per_eV_and_cation": [0.044, 0.0095, 0.0012, 0.00023, 8.6e-05, 0.00028, 0.0032, 0.025], "cations'_mean_Bader_charge_e": [2.08, 2.22, 2.22, 2.22, 2.22, 2.22, 2.23, 2.2]}, "r²SCAN+rVV10_interfaces": {"bottom": {"outermost_cations_to_the_electrode's_first_plane_A": 2.61, "that_plane's_buckling_A": 0.42, "outermost_non-metals'_heights_beyond_those_cations_A": {"N": [-0.64, -0.62, -0.59, -0.57, -0.56, -0.55, -0.54, -0.51, -0.3]}, "contacts_from_the_film_to_the_electrode": [{"pair": "N–W", "per_nm2": 1.2, "shortest_and_mean_A": [2.65, 2.65]}, {"pair": "Al–W", "per_nm2": 18.1, "shortest_and_mean_A": [2.75, 3.02]}, {"pair": "Sc–W", "per_nm2": 16.9, "shortest_and_mean_A": [2.8, 3.49]}], "Bader_charge_of_the_electrode's_nearer_half_e_per_nm2": -3.64, "outermost_non-metals'_mean_Bader_charges_e": {"N": -2.21}, "search": "PET-MAD relaxed 192 structures, and DFT tried 4. In J/m² over the chosen one they had 0.01, 0.00, 0.28, 0.30 in r²SCAN+rVV10, roughly, and -0.11, 0.00, 0.14, 0.14 on PET-MAD."}, "top": {"outermost_cations_to_the_electrode's_first_plane_A": 2.72, "that_plane's_buckling_A": 0.82, "outermost_non-metals'_heights_beyond_those_cations_A": {"N": [-0.1, 0.31, 0.34, 0.38, 0.41, 0.55, 0.7, 1.01, 1.01, 1.82, 2.64, 2.8]}, "contacts_from_the_film_to_the_electrode": [{"pair": "N–W", "per_nm2": 32.6, "shortest_and_mean_A": [1.95, 2.17]}, {"pair": "Al–W", "per_nm2": 14.5, "shortest_and_mean_A": [2.69, 3.08]}, {"pair": "Sc–W", "per_nm2": 14.5, "shortest_and_mean_A": [2.8, 3.33]}], "Bader_charge_of_the_electrode's_nearer_half_e_per_nm2": 7.83, "outermost_non-metals'_mean_Bader_charges_e": {"N": -1.85}, "search": "PET-MAD relaxed 192 structures, and DFT tried 4. In J/m² over the chosen one they had 0.00, 0.12, 0.07, 0.08 in r²SCAN+rVV10, roughly, and 0.00, 0.07, 0.10, 0.12 on PET-MAD."}}, "r²SCAN+rVV10_structure": {"formula": "Sc24N75Al48W60", "cell_A": [[5.636, 0.0, 0.0], [-2.818, 14.715, 0.0], [-0.638, 4.703, 31.749]], "only_these_atoms_are_printed": "those from 0.7 Å inside the outermost cations' planes to 3.7 Å outside", "atoms_x_y_z_A": "W 4.08 0.05 -2.76; W 0.37 4.95 -2.72; W 2.24 9.80 -2.69; W 1.35 7.34 -2.65; W 4.16 7.39 -2.64; W 3.11 12.25 -2.63; W 0.28 12.36 -2.63; W -0.51 9.81 -2.60; W 2.26 2.41 -2.58; W 5.09 2.48 -2.57; W 1.23 0.00 -2.55; W 3.19 4.95 -2.34; Al 3.78 3.21 -0.08; Al 1.02 11.44 -0.03; Al 3.77 6.62 -0.03; Al 0.99 1.62 -0.02; Al -1.77 13.07 0.00; Al 0.93 8.20 0.00; Sc 3.81 0.03 0.03; Sc 0.87 4.93 0.03; Sc 3.74 9.77 0.10; N 3.00 4.91 0.30; N 0.17 9.84 0.51; N -0.08 3.08 0.54; N -2.56 14.70 0.55; N 0.03 12.93 0.56; N 2.81 11.60 0.57; N 2.76 1.80 0.59; N -0.09 6.73 0.62; N 2.71 8.02 0.64; Al 3.02 8.20 17.22; Al 0.07 6.45 17.28; Al 2.89 11.54 17.31; Al -0.05 13.12 17.31; N -1.89 9.89 17.32; Sc 0.16 9.73 17.37; Sc 0.03 0.01 17.45; Al 2.86 1.65 17.52; Al 0.00 3.22 17.57; Sc 2.88 5.11 17.66; N 0.83 14.71 17.72; N 1.30 7.72 17.75; N 1.05 11.72 17.79; N 0.81 4.83 17.82; N 4.06 6.86 17.96; N -1.77 13.00 18.11; N 3.85 3.08 18.42; N 1.13 1.68 18.42; N 1.12 9.68 19.23; W 1.28 7.61 19.70; W 1.00 11.70 19.74; W -1.53 14.68 19.99; N 2.41 6.03 20.05; W -0.30 2.29 20.07; W -1.35 7.12 20.09; W 0.72 4.80 20.11; W 1.42 14.56 20.14; W 2.47 2.29 20.16; N -0.17 13.22 20.22; W -2.05 12.14 20.25; W 3.72 4.48 20.26; W 2.67 9.65 20.48; W -0.43 9.62 20.51"}}, "run_times": ["r²SCAN+rVV10 relaxation of the film's bulk crystal in VASP (12 atoms): 1,844 s on 32 vCPUs (AMD EPYC).", "r²SCAN+rVV10, PBEsol, LDA, RPBE, TASK band edges of the film's bulk crystal in VASP (12 atoms): 82 s on 32 vCPUs (Intel Xeon).", "HSE06 band edges of the film's bulk crystal in VASP (12 atoms): 927 s on 32 vCPUs (AMD EPYC).", "r²SCAN+rVV10 Berry phases and PBEsol optical permittivity of the film's bulk crystal in VASP (12 atoms): 672 s on 32 vCPUs (AMD EPYC).", "r²SCAN+rVV10 relaxation of an electrode's bulk crystal in VASP (2 atoms): 181 s on 16 vCPUs (AMD EPYC).", "r²SCAN+rVV10 relaxation and single points of a molecule in VASP (2 atoms): 178 s on 16 vCPUs (AMD EPYC).", "search for an interface's structure with the learned potential PET-MAD, 4 runs (132 to 135 atoms): 449 to 840 s each on 32 vCPUs (AMD EPYC, Intel Xeon).", "first relaxation of a capacitor with the learned potential PET-MAD, 18 runs (168 to 207 atoms): 15 to 51 s each on 8 vCPUs (AMD EPYC, Intel Xeon).", "r²SCAN+rVV10 relaxation of a capacitor in VASP, with steps from PET-MAD, 20 runs (168 to 207 atoms): 2,080 to 11,123 s each on 32 vCPUs (AMD EPYC, Intel Xeon).", "r²SCAN+rVV10 single point of a capacitor in VASP, with Bader charges by critic2, 3 runs (204 to 207 atoms): 1,304 to 2,261 s each on 32 vCPUs (AMD EPYC, Intel Xeon).", "PBEsol, LDA, RPBE single points of a capacitor in VASP, 3 runs (204 to 207 atoms): 1,880 to 2,510 s each on 32 vCPUs (AMD EPYC).", "PBEsol single point of a capacitor in VASP, 3 runs (204 to 207 atoms): 1,081 to 1,822 s each on 32 vCPUs (AMD EPYC, Intel Xeon).", "r²SCAN+rVV10 single point of a capacitor with spin in VASP, 3 runs (204 to 207 atoms): 3,317 to 4,277 s each on 32 vCPUs (AMD EPYC, Intel Xeon).", "TASK single point of a capacitor in VASP, 3 runs (204 to 207 atoms): 2,120 to 2,577 s each on 32 vCPUs (AMD EPYC, Intel Xeon).", "r²SCAN+rVV10 band edges and Berry phase of a crystal that repeats the film's middle in VASP, 3 runs (12 atoms): 82 to 104 s each on 32 vCPUs (Intel Xeon)."]}